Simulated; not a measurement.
{"material": "amorphous Hf₃₈Zr₂₉La₂₁Al₁₂ oxide", "nominal_atomic_percent": {"Al": 4.23, "Hf": 13.4, "La": 7.41, "O": 64.73, "Zr": 10.23}, "how_its_cells_were_made": "The learned potential PET-MAD-S 1.6 cooled 6 melts of about 101 atoms (starting temperature 4300 to 4500 K) at 94 to 99 K/ps, with its pressure corrected to DFT's, to 45% of their starting temperature, and then to 300 K in a few ps. VASP, in r²SCAN+rVV10 without spin, then relaxed each glass's atoms and volume at 0 K. Springs kept the hot anions from pairing. So fast a quench leaves more disorder than a real glass has, and the composition may really crystallise or unmix.", "cell": "Number 1 of 6. One cell's values scatter about the glass's.", "atoms_in_the_cell": {"Al": 4, "Hf": 13, "La": 8, "O": 64, "Zr": 10}, "structure": {"method": "A learned potential's quench, last relaxed in r²SCAN+rVV10 by our DFT code.", "cubic_cell_side_angstrom": 10.945, "positions_angstrom": {"Al": [[7.41, 2.12, 0.51], [7.61, 5.42, 7.83], [2.71, 6.84, 3.27], [9.19, 7.91, 7.17]], "Hf": [[4.59, 10.51, 4.82], [3.03, 2.31, 6.03], [5.24, 0.02, 10.94], [5.59, 4.96, 1.84], [4.28, 10.32, 7.96], [8.88, 3.72, 3.19], [0.71, 9.35, 9.36], [1.4, 1.89, 3.53], [2.52, 9.84, 1.38], [4.77, 1.96, 2.67], [2.0, 1.62, 9.3], [6.6, 8.16, 5.95], [8.23, 5.54, 0.08]], "La": [[0.39, 5.34, 8.69], [10.56, 1.15, 0.68], [5.07, 3.59, 9.56], [5.67, 8.34, 2.35], [4.84, 7.27, 9.61], [4.77, 5.38, 5.26], [7.92, 10.56, 8.77], [7.98, 0.3, 3.53]], "O": [[5.79, 1.19, 4.41], [5.64, 9.68, 9.25], [10.68, 2.97, 3.8], [0.17, 2.4, 9.63], [3.59, 0.42, 6.38], [3.64, 6.36, 7.73], [1.56, 2.69, 1.68], [3.34, 1.39, 3.99], [5.16, 3.77, 3.53], [6.74, 5.65, 9.37], [1.7, 5.63, 2.47], [2.92, 8.98, 8.46], [1.16, 0.08, 8.16], [4.31, 6.34, 2.71], [6.61, 6.59, 0.92], [7.95, 8.41, 2.57], [9.59, 5.22, 4.54], [3.9, 0.77, 9.37], [1.1, 5.48, 10.91], [4.42, 3.34, 1.22], [1.05, 5.92, 6.39], [6.46, 6.19, 6.71], [2.79, 3.33, 10.09], [6.97, 3.88, 0.56], [6.3, 0.55, 7.11], [10.08, 9.34, 7.71], [4.72, 8.97, 6.35], [7.57, 8.53, 7.68], [10.31, 7.62, 3.02], [1.11, 8.45, 0.27], [3.88, 9.69, 3.2], [7.53, 3.58, 7.58], [6.18, 1.65, 10.16], [6.42, 9.66, 4.49], [1.82, 8.24, 2.64], [8.68, 7.87, 5.45], [1.12, 1.32, 5.53], [2.24, 2.78, 7.69], [8.02, 2.51, 4.64], [9.23, 4.48, 9.65], [7.34, 5.05, 3.08], [9.48, 7.22, 0.08], [6.34, 1.11, 1.67], [8.69, 2.18, 1.86], [4.23, 5.47, 0.05], [1.06, 9.2, 5.56], [7.1, 9.86, 0.38], [1.58, 10.94, 10.74], [9.25, 1.06, 7.35], [10.5, 3.67, 7.1], [1.2, 10.94, 2.74], [4.88, 3.18, 6.45], [0.86, 7.57, 8.4], [9.89, 10.03, 10.27], [9.73, 10.3, 2.08], [9.85, 10.55, 4.76], [9.17, 6.27, 7.73], [8.64, 1.64, 10.21], [4.17, 9.06, 0.47], [9.54, 5.21, 1.7], [3.8, 0.6, 1.3], [6.38, 7.04, 4.29], [3.03, 6.96, 4.97], [2.16, 3.65, 4.77]], "Zr": [[6.67, 2.23, 6.16], [2.5, 4.31, 0.86], [0.36, 6.78, 1.34], [0.2, 9.35, 3.74], [10.87, 10.93, 6.5], [0.26, 4.38, 5.42], [9.37, 2.72, 8.57], [8.44, 6.76, 3.72], [8.83, 9.02, 0.84], [2.32, 7.55, 6.85]]}}, "density": {"method": "The volume that VASP's r²SCAN+rVV10 gave after the learned potential's quench.", "known_error": "It was 4% from the measured density (root mean square) in 45 oxide glasses and dense films.", "g_per_cm3": 6.94}, "thermal_conductivity": {"method": "Calculated by the harmonic theory of Allen and Feldman, in r²SCAN+rVV10 without spin, by our plane-wave PAW DFT code. That relaxed the cell's atoms again at its volume, to 0.003 eV/Å, and found its force constants by perturbation theory, at 500 eV and Γ. They were interpolated to 4×4×4 wavevectors, with the long-ranged forces of the Born charges. A mode's diffusivity sums its couplings to the others by the heat flux, and we gave that sum's delta function a Gaussian's standard deviation of 1.1 meV, which is four spacings of the lower half of the modes. The modes have Bose–Einstein statistics, and the structure is frozen at every temperature. Anharmonicity, the long free paths of sound waves, any electrons' heat and a film's interfaces are left out.", "known_error": "It usually reads low, and it failed its check on films. For about 55 bulk oxide glasses at room temperature, it gave a median 0.8 of the measured value, and 0.65 to 1.1 for eight in ten. About a quarter of those were measured as diffusivities, which we multiplied by our own heat capacities. For 19 oxide and nitride films the median was 0.8 too, but that range was 0.5 to 1.6, and it predicted the changes between one laboratory's films no better than assuming none. In–Zn and In–Ga–Zn oxides read 0.45 to 0.75, and no oxide of Hf or Zr could be checked. Other temperatures are nearly unchecked, and the cold values can be much lower still, as Si₃N₄'s was at 100 K.", "at_300_k_w_per_m_k": 0.839, "along_x_y_and_z_at_300_k_w_per_m_k": [0.83, 0.848, 0.841], "by_temperature_w_per_m_k": {"100 K": 0.414, "150 K": 0.578, "200 K": 0.697, "250 K": 0.78, "300 K": 0.839, "400 K": 0.912, "500 K": 0.952, "600 K": 0.975}}, "dielectric_response": {"method": "Perturbation theory in r²SCAN+rVV10 by our DFT code, on a shifted 2×2×2 mesh, with the ions' part from the harmonic modes at Γ. One soft mode can dominate that part in a cell.", "known_error": "These weren't themselves checked against measurements. In 356 oxide cells both constants were a median 2% above those of a method in VASP, whose static constant erred by about 25% against measured oxides. That one was 1.6 to 1.8 times too high for five of nine films with much La or Zr, and only 0.4 to 0.6 of the four highest measured constants, those of Nb₂O₅, SrTa₂O₆, LaLuO₃ and a bismuth borate.", "electronic_dielectric_constant": 4.27, "static_dielectric_constant": 23.2, "mean_born_charges_e": {"Al": 2.94, "Hf": 4.98, "La": 4.18, "O": -2.52, "Zr": 5.13}}, "run_times": ["r²SCAN+rVV10 relaxation, perturbation theory with a field and Allen–Feldman sums in our DFT code (99 atoms): 666 s on 16 vCPUs (AMD EPYC)."]}